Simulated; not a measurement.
{"formula": "La5Ga3", "space_group": "I4/mcm", "property": "relaxed structure and formation energy", "method": {"name": "r²SCAN", "program": "dft", "known_error": "On alloys and other crystals with few anions or none in our tests, it missed measured formation enthalpies by 0.05 eV per atom and volumes by 1.5% on average. Its competing phases and elements may have used any of our builds. Put on one zero, their energies agreed within 0.13 meV per atom in nine of ten, but about one magnetic run in fifty ended in another state."}, "notes": ["A learned potential took the relaxation's first steps, and DFT finished it. No distortion of lower symmetry was looked for, except any that an order of spins or orbitals brings, so the crystal may be unstable against one.", "The hull is built from a list of measured and predicted phases of these elements, in the same method. Most of those were relaxed by a learned potential and then loosely by DFT, which in a few left the potential's cell as it was.", "The states at the Fermi level are averaged over about 0.1 eV.", "A label such as La1 counts that element's sites, in the structure's order.", "The formation energy is relative to double hcp La and α-Ga."], "caution": "Some of these results are doubtful; see the notes after them.", "structure": {"cell": {"a": 8.101, "c": 14.588}, "sites": [["La", "4c", 0, 0, 0], ["La", "16l", 0.1771, 0.6771, 0.1509], ["Ga", "4a", 0, 0, 0.25], ["Ga", "8h", 0.3859, 0.8859, 0]], "relaxed_in": "r²SCAN", "before_relaxation": {"source": "a calculated one from the Open Quantum Materials Database", "space_group": "I4/mcm", "cell": {"a": 8.034, "c": 14.623}, "sites": [["La", "4c", 0, 0, 0], ["La", "16l", 0.1746, 0.6746, 0.1513], ["Ga", "4a", 0, 0, 0.25], ["Ga", "8h", 0.3836, 0.8836, 0]]}}, "values": {"formation_energy_eV_per_atom": -0.541, "energy_above_hull_meV_per_atom": 17, "cohesive_energy_eV_per_atom": 4.06, "band_gap_eV": 0.0, "states_at_fermi_level_per_eV_per_atom": 0.91, "unenhanced_sommerfeld_coefficient_mJ_per_K2_per_mol_of_atoms": 2.14, "density_g_per_cm3": 6.27, "volume_Å3_per_atom": 29.92, "magnetic_order": "ferromagnetic", "kind_of_order_is_decided_in_this_method": false, "net_moment_μB_per_formula_unit": 1.57, "dimensions_of_bonding": 3, "is_polar": false, "nearest_neighbours_Å": {"Ga–Ga": 2.61, "La–Ga": 3.25}, "neighbours": {"La1": "6 Ga (4 at 3.26 and 2 at 3.65 Å) and 8 La at 3.71 Å", "La2": "5 Ga (1 at 3.25, 2 at 3.27 and 2 at 3.32 Å) and 6 La at 3.34 to 4.07 Å", "Ga1": "10 La (8 at 3.32 and 2 at 3.65 Å)", "Ga2": "1 Ga at 2.61 Å and 8 La (2 at 3.25, 2 at 3.26 and 4 at 3.27 Å)"}, "lowest_mixture_of_other_formulas": [{"formula": "La3Ga2", "space_group": "C2/c", "share_of_atoms": 0.625, "formation_energy_eV_per_atom": -0.583, "structure_is_by_analogy": true}, {"formula": "La2Ga", "space_group": "Pnma", "share_of_atoms": 0.375, "formation_energy_eV_per_atom": -0.494, "structure_is_by_analogy": true}], "energy_above_that_mixture_meV_per_atom": 9}, "measured": ["Measured on La5Ga3 (P4/ncc): volume 30.02 Å³/atom (diffraction)."], "notes_on_the_results": {"notes": ["The crystal lies 17 meV per atom above another structure of this formula, a measured one (COD 1528254) in space group P4/ncc. That structure has a formation energy of −0.557 eV per atom and 30.0 Å³ per atom, and is listed with 32 atoms in its primitive cell. On its own mesh of k-points, that structure's gap is zero in r²SCAN.", "The magnetic order is undecided, since a rougher run with opposed spins, which are slight within the atomic spheres, ended near or below parallel spins and wasn't followed up. DFT often gives a metal weak moments that the real one lacks, so this one's may not be real."]}, "run_times": {"relaxation_and_ground_state": ["The learned potential PET-MAD, first guess at the structure, which DFT may not use (16 atoms): 17 s on 4 vCPUs (AMD EPYC).", "r²SCAN single point, 7 runs (16 atoms): from 19 s (75 k-points, light settings) to 2.3 min (75 k-points, spin-polarised, light settings) on 4 vCPUs (Intel Xeon), summing to 7.7 min.", "r²SCAN single point, 10 runs (spin-polarised): from 32 s to 84 s (both of those: 32 atoms, 36 k-points, light settings) on 16 vCPUs (Intel Xeon), summing to 8.7 min.", "r²SCAN relaxation, 2 runs (16 atoms): 24 s (200 k-points, 5 steps) and 1.7 min (5×5×5 k-mesh, spin-polarised, 8 steps) on 16 vCPUs (Intel Xeon).", "r²SCAN single point with band energies (16 atoms, 200 k-points, bands at 61 k-points, spin-polarised): 86 s on 16 vCPUs (Intel Xeon).", "Together these used 3.8 vCPU-hours."]}}